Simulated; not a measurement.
{"material": "amorphous Al₀.₆Si₀.₄O₁.₇ on InAlAs₂", "family": "amorphous insulators on silicon, germanium and other cubic channels", "design": {"channel": "InAlAs2", "host": "Al", "guest": "Si", "share": 0.4, "nitrogen": 0}, "what": "one periodic stack of amorphous Al₀.₆Si₀.₄O₁.₇ and InAlAs₂(001), with two interfaces", "formula": "Al60In24As40O114Si24", "method": "A stack is periodic, with two abrupt interfaces on InAlAs₂(001), and has no native oxide, interlayer, hydrogen or fixed charge. Both of the channel's faces end in Al and In. The insulator has just enough extra anions to take the electrons of the faces' cut bonds. The channel is an unstrained, ordered cell of eight atoms, and not a random alloy. The insulator was melted and quenched between the faces by the learned potential PET-MAD, with every mass set to 25 u, under restraints that keep the channel whole, its back bonds free of anions, the anions apart and the film unpolarised. Then r²SCAN relaxed it for up to about eight steps at one k-point, with the channel's inner planes held, and lined up the two sides by the potentials at their atoms. The insulator's edges are medians over 6 cells of the glass alone, which PET-MAD quenched and r²SCAN relaxed. They are from PBE0 with 1/ε∞ of exact exchange, in one snapshot of PET-MAD's zero-point and 300 K vibrations. The channel's edges are HSE06's at r²SCAN's lattice, with the valence edge raised as spin–orbit coupling raises r²SCAN's. The code is our DFT code, but for the channel's lattice and spin–orbit shift and the glass's ε∞, which are VASP's.", "check_against_measurements": {"summary": "This method failed its check, against internal photoemission from one group on 12 channels and photoemission from seven groups on silicon. Between channels, a change in the insulator's conduction edge over the channel's valence edge was 0.68 eV off (root mean square), where 0.5 was allowed and predicting no change gives 0.70. A change of insulator was 0.69 eV off for electrons, against 0.64, and 0.87 for holes, against 0.92. Without silica, both were about twice as far off as predicting no change. Against internal photoemission, the conduction edges of insulators other than silica lay 0.5 eV too low on silicon, on average, and 0.5 eV too high on germanium. Barriers for holes were 0.7 eV too high on average, and Al₂O₃'s and HfO₂'s on silicon 0.9 to 2.3 eV too high. Nine of the alloy channels weren't compared, SiGe among them. The channel's gap, which the barrier for electrons subtracts, is unchecked, as are the density, the permittivity and the bonds.", "properties": {}}, "caveats": ["The potential feels no long-range field, and it sets where the ions near the interface end up, and so the interface's dipole. Melting eight pairs again in r²SCAN moved their mean barriers by up to 0.7 eV, and the standard errors leave that out.", "A stack has a gap if r²SCAN gives it over 0.3 eV at its one k-point. The others are averaged in, and the mean is unsound if they are the majority.", "By our own rule, a cell is partly crystallised if its cations' strongest Bragg peak is over half a perfect crystal's. Glassy ones have 0.15 to 0.4 of it, and some lie between.", "The hybrid's gaps of these glasses can miss those of real films by about 2 eV either way. Silica's is 9.9 eV against a measured 8.9 (Afanas'ev and Stesmans, 2000)."], "against_photoemission": "This very pair wasn't compared. In the check's Al₂O₃ on InAlAs₂, the insulator's conduction edge over the channel's valence edge is 0.50 eV below one group's measured value, and the barrier for holes is 1.56 eV above what follows from that group's gap of the insulator. This design may miss by another amount.", "this_stack": {"electron_barrier_ev": 2.237, "hole_barrier_ev": 4.54, "r2scan_gap_at_one_k_point_ev": 1.653}, "mean_of_all_stacks": {"electron_barrier_ev": 2.585, "hole_barrier_ev": 4.193, "percent_with_a_gap": 100.0}, "partly_crystallised": false, "strongest_bragg_peak_of_the_cations": 0.176, "mean_atom_of_the_channel_faces": {"bonds_to_insulator_anions": 2.188, "bonds_to_insulator_cations": 0.312, "bonds_along_the_face": 0.0, "share_with_under_four_bonds": 0.0}, "largest_force_left_ev_angstrom": 0.115, "quench_ps": 13.8, "structure_from_learned_potential": {"lattice_angstrom": [[11.771, 0.0, 0.0], [0.0, 11.771, 0.0], [0.0, 0.0, 33.444]], "sites_fractional": [["Al", 0.9946, 0.0677, 0.4563], ["In", 0.2436, 0.2511, 0.4358], ["Al", 0.0545, 0.4967, 0.4618], ["In", 0.205, 0.7269, 0.4362], ["Al", 0.5389, 0.0065, 0.4317], ["In", 0.7547, 0.2648, 0.436], ["Al", 0.5163, 0.5568, 0.4284], ["In", 0.7565, 0.7518, 0.4392], ["As", 0.1113, 0.3876, 0.397], ["As", 0.3941, 0.1274, 0.3977], ["As", 0.0987, 0.8848, 0.3963], ["As", 0.3782, 0.6544, 0.391], ["As", 0.6106, 0.3884, 0.395], ["As", 0.8956, 0.1385, 0.3946], ["As", 0.6285, 0.8692, 0.3889], ["As", 0.9069, 0.6304, 0.3991], ["Al", 0.0078, 0.2587, 0.3508], ["In", 0.25, 0.9944, 0.3539], ["Al", 0.001, 0.7542, 0.3513], ["In", 0.2523, 0.5035, 0.3517], ["Al", 0.5021, 0.2537, 0.3517], ["In", 0.7608, 0.0078, 0.3509], ["Al", 0.5057, 0.758, 0.3475], ["In", 0.7642, 0.5141, 0.3538], ["As", 0.1142, 0.125, 0.308], ["As", 0.3858, 0.375, 0.308], ["As", 0.1142, 0.625, 0.308], ["As", 0.3858, 0.875, 0.308], ["As", 0.6142, 0.125, 0.308], ["As", 0.8858, 0.375, 0.308], ["As", 0.6142, 0.625, 0.308], ["As", 0.8858, 0.875, 0.308], ["Al", 0.0, 0.0, 0.264], ["In", 0.25, 0.25, 0.264], ["Al", 0.0, 0.5, 0.264], ["In", 0.25, 0.75, 0.264], ["Al", 0.5, 0.0, 0.264], ["In", 0.75, 0.25, 0.264], ["Al", 0.5, 0.5, 0.264], ["In", 0.75, 0.75, 0.264], ["As", 0.1142, 0.375, 0.22], ["As", 0.3858, 0.125, 0.22], ["As", 0.1142, 0.875, 0.22], ["As", 0.3858, 0.625, 0.22], ["As", 0.6142, 0.375, 0.22], ["As", 0.8858, 0.125, 0.22], ["As", 0.6142, 0.875, 0.22], ["As", 0.8858, 0.625, 0.22], ["Al", 0.0, 0.25, 0.176], ["In", 0.25, 0.0, 0.176], ["Al", 0.0, 0.75, 0.176], ["In", 0.25, 0.5, 0.176], ["Al", 0.5, 0.25, 0.176], ["In", 0.75, 0.0, 0.176], ["Al", 0.5, 0.75, 0.176], ["In", 0.75, 0.5, 0.176], ["As", 0.1142, 0.125, 0.132], ["As", 0.3858, 0.375, 0.132], ["As", 0.1142, 0.625, 0.132], ["As", 0.3858, 0.875, 0.132], ["As", 0.6142, 0.125, 0.132], ["As", 0.8858, 0.375, 0.132], ["As", 0.6142, 0.625, 0.132], ["As", 0.8858, 0.875, 0.132], ["Al", 0.0062, 0.9984, 0.0877], ["In", 0.2507, 0.2464, 0.0854], ["Al", 0.9986, 0.5022, 0.0894], ["In", 0.2537, 0.748, 0.0863], ["Al", 0.5034, 0.9949, 0.0891], ["In", 0.7453, 0.2568, 0.0889], ["Al", 0.4983, 0.5018, 0.0871], ["In", 0.7469, 0.7529, 0.0865], ["As", 0.1002, 0.3728, 0.0438], ["As", 0.3938, 0.116, 0.0439], ["As", 0.1276, 0.8802, 0.0425], ["As", 0.3846, 0.6168, 0.0382], ["As", 0.6182, 0.3866, 0.0433], ["As", 0.8894, 0.1329, 0.0485], ["As", 0.5975, 0.8638, 0.0431], ["As", 0.8922, 0.6283, 0.0457], ["Al", 0.9695, 0.2648, 0.9976], ["In", 0.2934, 0.9679, 0.996], ["Al", 0.0094, 0.7527, 0.0012], ["In", 0.2164, 0.5123, 0.001], ["Al", 0.5138, 0.2448, 0.0033], ["In", 0.7289, 0.0176, 0.0171], ["Al", 0.4968, 0.7066, 0.9821], ["In", 0.7741, 0.4933, 0.0003], ["Al", 0.8467, 0.4285, 0.6729], ["O", 0.2284, 0.2524, 0.9236], ["O", 0.2936, 0.3468, 0.4959], ["Si", 0.6406, 0.1215, 0.738], ["O", 0.0128, 0.548, 0.8261], ["Al", 0.8483, 0.8979, 0.9357], ["Al", 0.7342, 0.1296, 0.866], ["Al", 0.7338, 0.2283, 0.6157], ["Al", 0.3971, 0.1777, 0.7717], ["O", 0.123, 0.9597, 0.5575], ["Al", 0.5876, 0.778, 0.7998], ["O", 0.2131, 0.3525, 0.6527], ["O", 0.7482, 0.7949, 0.9159], ["O", 0.0972, 0.6516, 0.9767], ["Al", 0.3364, 0.4123, 0.8257], ["Si", 0.9688, 0.3305, 0.7478], ["Al", 0.0795, 0.2557, 0.5108], ["O", 0.8373, 0.1326, 0.6244], ["O", 0.5979, 0.1738, 0.6019], ["O", 0.4082, 0.1137, 0.9367], ["O", 0.0392, 0.6458, 0.8961], ["O", 0.3719, 0.491, 0.7027], ["O", 0.5404, 0.5598, 0.6549], ["O", 0.4063, 0.7187, 0.8609], ["Si", 0.3736, 0.2457, 0.9312], ["Si", 0.6733, 0.3855, 0.5487], ["Al", 0.5662, 0.1027, 0.5556], ["O", 0.7816, 0.5613, 0.6659], ["O", 0.7448, 0.1532, 0.7654], ["Si", 0.9571, 0.1231, 0.6486], ["O", 0.3034, 0.9806, 0.5086], ["Al", 0.8198, 0.6961, 0.6716], ["Si", 0.256, 0.4259, 0.6155], ["Si", 0.427, 0.9193, 0.5121], ["Si", 0.997, 0.7441, 0.631], ["O", 0.4127, 0.31, 0.9716], ["O", 0.4174, 0.9, 0.8946], ["O", 0.4022, 0.2736, 0.8127], ["Al", 0.8692, 0.1886, 0.7902], ["O", 0.2675, 0.8828, 0.8338], ["O", 0.4263, 0.9187, 0.6622], ["O", 0.0867, 0.844, 0.6245], ["O", 0.7029, 0.0941, 0.5285], ["O", 0.1821, 0.502, 0.9348], ["O", 0.0174, 0.6341, 0.6053], ["O", 0.2005, 0.773, 0.5007], ["O", 0.6346, 0.1704, 0.9863], ["O", 0.2282, 0.7322, 0.9199], ["O", 0.7341, 0.3541, 0.646], ["Si", 0.0146, 0.4951, 0.6005], ["O", 0.83, 0.3171, 0.4931], ["Al", 0.9774, 0.04, 0.8622], ["O", 0.3805, 0.7034, 0.6779], ["Al", 0.5736, 0.0312, 0.8197], ["Al", 0.3654, 0.7765, 0.9234], ["Al", 0.7101, 0.6527, 0.9325], ["Si", 0.325, 0.0116, 0.6587], ["Si", 0.7364, 0.0212, 0.4857], ["O", 0.8603, 0.0891, 0.4839], ["O", 0.4508, 0.2043, 0.551], ["O", 0.0956, 0.179, 0.4661], ["Si", 0.3919, 0.8502, 0.8481], ["O", 0.3271, 0.5375, 0.6286], ["Al", 0.0846, 0.1063, 0.5687], ["O", 0.7298, 0.5024, 0.5299], ["Al", 0.4581, 0.2352, 0.6854], ["O", 0.0849, 0.377, 0.7277], ["O", 0.5328, 0.0961, 0.771], ["O", 0.4399, 0.2978, 0.893], ["Si", 0.1349, 0.1334, 0.9344], ["O", 0.8646, 0.7965, 0.6293], ["O", 0.6656, 0.0066, 0.7112], ["O", 0.4123, 0.7839, 0.5237], ["O", 0.3027, 0.5887, 0.5336], ["Al", 0.0835, 0.3485, 0.6768], ["O", 0.8864, 0.935, 0.885], ["Al", 0.8521, 0.3898, 0.9162], ["O", 0.4641, 0.5034, 0.8386], ["Al", 0.3105, 0.4992, 0.492], ["O", 0.59, 0.2071, 0.7057], ["Si", 0.1404, 0.8785, 0.8131], ["Si", 0.3883, 0.4232, 0.7437], ["O", 0.7465, 0.8882, 0.482], ["O", 0.4928, 0.889, 0.8172], ["O", 0.9781, 0.7352, 0.6808], ["O", 0.7779, 0.2392, 0.9078], ["O", 0.403, 0.8305, 0.9717], ["O", 0.9261, 0.3428, 0.7974], ["O", 0.6554, 0.0868, 0.4524], ["Al", 0.4941, 0.2286, 0.8514], ["O", 0.9462, 0.0169, 0.6793], ["O", 0.0622, 0.1905, 0.9693], ["O", 0.5919, 0.3616, 0.5108], ["O", 0.0612, 0.115, 0.8952], ["O", 0.872, 0.1329, 0.8394], ["Al", 0.8317, 0.1954, 0.5257], ["O", 0.7861, 0.8193, 0.7012], ["O", 0.34, 0.3499, 0.5853], ["O", 0.9319, 0.8304, 0.9691], ["Al", 0.7136, 0.1463, 0.9432], ["O", 0.1675, 0.8879, 0.7648], ["O", 0.5154, 0.4442, 0.7621], ["Si", 0.0027, 0.6664, 0.849], ["O", 0.9665, 0.1931, 0.7513], ["O", 0.4917, 0.3339, 0.6479], ["Si", 0.4079, 0.5732, 0.6663], ["Al", 0.4824, 0.285, 0.5972], ["Si", 0.6687, 0.8741, 0.7219], ["O", 0.2348, 0.988, 0.6949], ["O", 0.6267, 0.081, 0.9072], ["O", 0.0803, 0.7603, 0.8263], ["Al", 0.9477, 0.4252, 0.8419], ["O", 0.1953, 0.5556, 0.4618], ["O", 0.2657, 0.9821, 0.6158], ["O", 0.7941, 0.0244, 0.9575], ["O", 0.6774, 0.5274, 0.809], ["Al", 0.3184, 0.2674, 0.5402], ["O", 0.6735, 0.7448, 0.8394], ["Al", 0.1683, 0.9219, 0.5068], ["O", 0.3883, 0.2825, 0.7309], ["Al", 0.7703, 0.8411, 0.8629], ["Al", 0.6055, 0.4362, 0.641], ["O", 0.8757, 0.3496, 0.9707], ["O", 0.8002, 0.5311, 0.9404], ["Si", 0.1853, 0.8901, 0.5949], ["O", 0.1857, 0.1996, 0.545], ["Al", 0.1526, 0.3838, 0.9007], ["O", 0.7602, 0.2851, 0.5647], ["Al", 0.8937, 0.454, 0.5152], ["O", 0.6369, 0.5941, 0.8903], ["O", 0.4595, 0.0799, 0.8525], ["O", 0.6379, 0.6628, 0.9779], ["O", 0.9848, 0.4471, 0.6463], ["O", 0.4833, 0.925, 0.4686], ["O", 0.3779, 0.1371, 0.6589], ["O", 0.1437, 0.458, 0.5893], ["O", 0.2038, 0.0237, 0.9475], ["O", 0.8209, 0.4626, 0.867], ["O", 0.2986, 0.4513, 0.7774], ["Al", 0.7435, 0.5934, 0.8496], ["O", 0.2464, 0.7795, 0.5764], ["O", 0.4501, 0.6519, 0.9316], ["Si", 0.2929, 0.7234, 0.5346], ["O", 0.0582, 0.0961, 0.6176], ["O", 0.3751, 0.8643, 0.7356], ["O", 0.9763, 0.181, 0.5414], ["O", 0.2303, 0.4094, 0.8593], ["O", 0.6398, 0.604, 0.4556], ["O", 0.9292, 0.5565, 0.48], ["O", 0.6311, 0.1939, 0.8357], ["O", 0.0472, 0.3942, 0.5013], ["O", 0.4555, 0.5154, 0.4754], ["O", 0.6987, 0.9786, 0.8441], ["O", 0.5873, 0.4058, 0.5869], ["O", 0.9858, 0.2415, 0.6691], ["O", 0.5072, 0.9749, 0.5456], ["O", 0.6714, 0.8589, 0.7685], ["Al", 0.6062, 0.5049, 0.4936], ["Al", 0.9083, 0.8824, 0.6782], ["Si", 0.2682, 0.9545, 0.7414], ["O", 0.0602, 0.9809, 0.8255], ["Si", 0.5478, 0.5355, 0.7968], ["Si", 0.1364, 0.6373, 0.9294], ["O", 0.8679, 0.3897, 0.7215], ["O", 0.0026, 0.374, 0.8911], ["O", 0.0533, 0.9545, 0.4795], ["O", 0.3039, 0.069, 0.7642], ["Al", 0.4904, 0.607, 0.8813], ["O", 0.8671, 0.7031, 0.8513], ["Al", 0.4842, 0.0358, 0.9024], ["O", 0.5712, 0.7979, 0.7011], ["O", 0.9265, 0.4594, 0.5671], ["O", 0.5137, 0.6618, 0.7826], ["Si", 0.436, 0.8185, 0.6951]]}, "structure_after_r2scan": {"lattice_angstrom": [[11.771, 0.0, 0.0], [0.0, 11.771, 0.0], [0.0, 0.0, 33.444]], "sites_fractional": [["Al", 0.9884, 0.0566, 0.4571], ["In", 0.2355, 0.2416, 0.4365], ["Al", 0.0478, 0.4847, 0.4646], ["In", 0.1982, 0.7139, 0.4374], ["Al", 0.5313, 0.0041, 0.4325], ["In", 0.7497, 0.2552, 0.4365], ["Al", 0.5103, 0.5463, 0.4298], ["In", 0.7472, 0.7411, 0.4404], ["As", 0.1061, 0.3812, 0.3983], ["As", 0.3888, 0.1245, 0.3977], ["As", 0.0963, 0.8775, 0.3982], ["As", 0.374, 0.6487, 0.3927], ["As", 0.6093, 0.3828, 0.3957], ["As", 0.8918, 0.1313, 0.3953], ["As", 0.6208, 0.8633, 0.3906], ["As", 0.9032, 0.6283, 0.4004], ["Al", 0.0034, 0.2538, 0.3512], ["In", 0.2447, 0.9888, 0.3542], ["Al", 0.9972, 0.7507, 0.3516], ["In", 0.2481, 0.4986, 0.3524], ["Al", 0.4991, 0.2512, 0.3518], ["In", 0.755, 0.0005, 0.3516], ["Al", 0.5003, 0.7531, 0.348], ["In", 0.7622, 0.5116, 0.3544], ["As", 0.1142, 0.125, 0.308], ["As", 0.3858, 0.375, 0.308], ["As", 0.1142, 0.625, 0.308], ["As", 0.3858, 0.875, 0.308], ["As", 0.6142, 0.125, 0.308], ["As", 0.8858, 0.375, 0.308], ["As", 0.6142, 0.625, 0.308], ["As", 0.8858, 0.875, 0.308], ["Al", 0.0, 0.0, 0.264], ["In", 0.25, 0.25, 0.264], ["Al", 0.0, 0.5, 0.264], ["In", 0.25, 0.75, 0.264], ["Al", 0.5, 0.0, 0.264], ["In", 0.75, 0.25, 0.264], ["Al", 0.5, 0.5, 0.264], ["In", 0.75, 0.75, 0.264], ["As", 0.1142, 0.375, 0.22], ["As", 0.3858, 0.125, 0.22], ["As", 0.1142, 0.875, 0.22], ["As", 0.3858, 0.625, 0.22], ["As", 0.6142, 0.375, 0.22], ["As", 0.8858, 0.125, 0.22], ["As", 0.6142, 0.875, 0.22], ["As", 0.8858, 0.625, 0.22], ["Al", 0.0, 0.25, 0.176], ["In", 0.25, 0.0, 0.176], ["Al", 0.0, 0.75, 0.176], ["In", 0.25, 0.5, 0.176], ["Al", 0.5, 0.25, 0.176], ["In", 0.75, 0.0, 0.176], ["Al", 0.5, 0.75, 0.176], ["In", 0.75, 0.5, 0.176], ["As", 0.1142, 0.125, 0.132], ["As", 0.3858, 0.375, 0.132], ["As", 0.1142, 0.625, 0.132], ["As", 0.3858, 0.875, 0.132], ["As", 0.6142, 0.125, 0.132], ["As", 0.8858, 0.375, 0.132], ["As", 0.6142, 0.625, 0.132], ["As", 0.8858, 0.875, 0.132], ["Al", 0.0058, 0.9975, 0.0881], ["In", 0.25, 0.246, 0.0862], ["Al", 0.9986, 0.5013, 0.0894], ["In", 0.2517, 0.7486, 0.0868], ["Al", 0.503, 0.9941, 0.0889], ["In", 0.7444, 0.2563, 0.0896], ["Al", 0.4977, 0.5012, 0.0873], ["In", 0.7451, 0.7534, 0.0869], ["As", 0.0959, 0.3663, 0.0444], ["As", 0.3867, 0.1113, 0.0446], ["As", 0.1219, 0.876, 0.0425], ["As", 0.3776, 0.6125, 0.0396], ["As", 0.6129, 0.381, 0.0437], ["As", 0.8854, 0.129, 0.0494], ["As", 0.5929, 0.8587, 0.043], ["As", 0.8869, 0.6241, 0.0463], ["Al", 0.9654, 0.2572, 0.9985], ["In", 0.2879, 0.9607, 0.9964], ["Al", 0.0031, 0.7464, 0.0023], ["In", 0.2111, 0.5064, 0.0021], ["Al", 0.5067, 0.2385, 0.0044], ["In", 0.7256, 0.0124, 0.0186], ["Al", 0.4853, 0.6968, 0.9829], ["In", 0.7718, 0.4831, 0.002], ["Al", 0.8337, 0.4119, 0.6745], ["O", 0.2194, 0.2411, 0.9249], ["O", 0.2844, 0.3343, 0.4988], ["Si", 0.6322, 0.1042, 0.74], ["O", 0.0019, 0.5383, 0.8279], ["Al", 0.8369, 0.887, 0.9373], ["Al", 0.7234, 0.1182, 0.8677], ["Al", 0.7232, 0.2132, 0.6173], ["Al", 0.3885, 0.1633, 0.7733], ["O", 0.1137, 0.9424, 0.5595], ["Al", 0.5768, 0.7638, 0.8019], ["O", 0.2041, 0.3364, 0.6557], ["O", 0.7377, 0.7831, 0.9177], ["O", 0.0913, 0.6456, 0.9776], ["Al", 0.3251, 0.3982, 0.8269], ["Si", 0.9563, 0.3158, 0.7497], ["Al", 0.0719, 0.2414, 0.5128], ["O", 0.8253, 0.1194, 0.6293], ["O", 0.5881, 0.1585, 0.6033], ["O", 0.3991, 0.103, 0.9388], ["O", 0.0238, 0.6378, 0.8981], ["O", 0.3635, 0.4747, 0.7042], ["O", 0.5289, 0.5455, 0.6558], ["O", 0.3962, 0.7071, 0.863], ["Si", 0.3642, 0.235, 0.9328], ["Si", 0.6643, 0.3703, 0.5498], ["Al", 0.5563, 0.088, 0.5568], ["O", 0.7708, 0.5449, 0.6669], ["O", 0.7365, 0.1359, 0.7673], ["Si", 0.9472, 0.1038, 0.6516], ["O", 0.2927, 0.967, 0.5106], ["Al", 0.8099, 0.6794, 0.6711], ["Si", 0.2455, 0.4084, 0.618], ["Si", 0.4183, 0.9104, 0.5139], ["Si", 0.9913, 0.7268, 0.6332], ["O", 0.4035, 0.3015, 0.9727], ["O", 0.4083, 0.8886, 0.8955], ["O", 0.392, 0.2598, 0.8142], ["Al", 0.8589, 0.1753, 0.7927], ["O", 0.2577, 0.8704, 0.8352], ["O", 0.4135, 0.9013, 0.6644], ["O", 0.0857, 0.8213, 0.6264], ["O", 0.6923, 0.0808, 0.5292], ["O", 0.1697, 0.4925, 0.9351], ["O", 0.0076, 0.6131, 0.6092], ["O", 0.1913, 0.7593, 0.5025], ["O", 0.6272, 0.1634, 0.9878], ["O", 0.2168, 0.7213, 0.9188], ["O", 0.7223, 0.3391, 0.6474], ["Si", 0.0037, 0.475, 0.6029], ["O", 0.8202, 0.3058, 0.4952], ["Al", 0.9666, 0.029, 0.8649], ["O", 0.3665, 0.6869, 0.6804], ["Al", 0.5631, 0.0196, 0.822], ["Al", 0.3548, 0.7628, 0.9234], ["Al", 0.6981, 0.6412, 0.9343], ["Si", 0.3144, 0.9965, 0.6607], ["Si", 0.7287, 0.0115, 0.4859], ["O", 0.8525, 0.0789, 0.4847], ["O", 0.4416, 0.1906, 0.5523], ["O", 0.0895, 0.1674, 0.4677], ["Si", 0.3824, 0.8385, 0.8493], ["O", 0.3141, 0.5218, 0.6306], ["Al", 0.0733, 0.0891, 0.5702], ["O", 0.7193, 0.489, 0.5322], ["Al", 0.4516, 0.2194, 0.6869], ["O", 0.0712, 0.3655, 0.73], ["O", 0.5236, 0.0813, 0.7727], ["O", 0.4304, 0.286, 0.8945], ["Si", 0.1266, 0.1228, 0.9361], ["O", 0.8595, 0.7812, 0.6302], ["O", 0.6552, 0.9872, 0.7143], ["O", 0.406, 0.7724, 0.5214], ["O", 0.2996, 0.577, 0.5352], ["Al", 0.0744, 0.3309, 0.6795], ["O", 0.8757, 0.9227, 0.8867], ["Al", 0.8419, 0.3806, 0.9173], ["O", 0.4519, 0.4908, 0.8401], ["Al", 0.3047, 0.4862, 0.4938], ["O", 0.5832, 0.1891, 0.7071], ["Si", 0.1298, 0.8684, 0.8153], ["Si", 0.3796, 0.4074, 0.7451], ["O", 0.7382, 0.8784, 0.4827], ["O", 0.4834, 0.8771, 0.8184], ["O", 0.9673, 0.7187, 0.6827], ["O", 0.7659, 0.2295, 0.9089], ["O", 0.3925, 0.8191, 0.9714], ["O", 0.913, 0.3313, 0.7992], ["O", 0.6514, 0.081, 0.4524], ["Al", 0.4837, 0.2166, 0.853], ["O", 0.9351, 0.9975, 0.6823], ["O", 0.0609, 0.1787, 0.9728], ["O", 0.584, 0.3469, 0.5115], ["O", 0.047, 0.1072, 0.8981], ["O", 0.8611, 0.1201, 0.8417], ["Al", 0.823, 0.1823, 0.5268], ["O", 0.7721, 0.8007, 0.7006], ["O", 0.3294, 0.332, 0.5882], ["O", 0.9216, 0.8233, 0.9713], ["Al", 0.7032, 0.1363, 0.9444], ["O", 0.1539, 0.8776, 0.767], ["O", 0.5057, 0.4316, 0.7638], ["Si", 0.9899, 0.6565, 0.8507], ["O", 0.9588, 0.1788, 0.7549], ["O", 0.4836, 0.3184, 0.6495], ["Si", 0.3967, 0.558, 0.6677], ["Al", 0.4733, 0.2695, 0.5987], ["Si", 0.6578, 0.854, 0.7236], ["O", 0.2235, 0.9744, 0.6968], ["O", 0.6161, 0.0694, 0.9086], ["O", 0.0675, 0.7512, 0.8285], ["Al", 0.9365, 0.4151, 0.8432], ["O", 0.1885, 0.5428, 0.4644], ["O", 0.2549, 0.9697, 0.6178], ["O", 0.7847, 0.0153, 0.9583], ["O", 0.6655, 0.518, 0.8104], ["Al", 0.3082, 0.2521, 0.5422], ["O", 0.6597, 0.7327, 0.8424], ["Al", 0.1581, 0.9076, 0.5083], ["O", 0.3823, 0.2674, 0.7325], ["Al", 0.7583, 0.8296, 0.8647], ["Al", 0.5949, 0.4223, 0.6418], ["O", 0.8714, 0.3407, 0.9713], ["O", 0.789, 0.5201, 0.9417], ["Si", 0.1796, 0.8746, 0.5962], ["O", 0.1758, 0.1838, 0.5477], ["Al", 0.1416, 0.3729, 0.9018], ["O", 0.7508, 0.2699, 0.5665], ["Al", 0.8862, 0.4394, 0.5169], ["O", 0.6251, 0.5804, 0.8923], ["O", 0.4482, 0.0683, 0.8544], ["O", 0.6257, 0.654, 0.9792], ["O", 0.9724, 0.4235, 0.6481], ["O", 0.4807, 0.9317, 0.4723], ["O", 0.3699, 0.1206, 0.6614], ["O", 0.1327, 0.4379, 0.5917], ["O", 0.1956, 0.0115, 0.9474], ["O", 0.8099, 0.4528, 0.8683], ["O", 0.2884, 0.4347, 0.7783], ["Al", 0.731, 0.5825, 0.8515], ["O", 0.2475, 0.7687, 0.5773], ["O", 0.4365, 0.6371, 0.9331], ["Si", 0.2885, 0.7118, 0.5349], ["O", 0.0413, 0.0721, 0.6186], ["O", 0.3608, 0.8485, 0.7379], ["O", 0.9669, 0.1664, 0.5431], ["O", 0.2192, 0.3958, 0.8603], ["O", 0.6329, 0.5932, 0.4576], ["O", 0.9221, 0.5436, 0.4825], ["O", 0.62, 0.1806, 0.8371], ["O", 0.0382, 0.3796, 0.5035], ["O", 0.4492, 0.5015, 0.4765], ["O", 0.6882, 0.9661, 0.8456], ["O", 0.5773, 0.3899, 0.5881], ["O", 0.9866, 0.2168, 0.6731], ["O", 0.493, 0.9602, 0.5503], ["O", 0.6674, 0.8339, 0.7699], ["Al", 0.5991, 0.4915, 0.4949], ["Al", 0.8966, 0.8638, 0.6795], ["Si", 0.256, 0.9413, 0.7433], ["O", 0.0529, 0.9721, 0.8288], ["Si", 0.5353, 0.5237, 0.7985], ["Si", 0.125, 0.6278, 0.93], ["O", 0.8539, 0.3697, 0.7227], ["O", 0.9918, 0.364, 0.8921], ["O", 0.0421, 0.9445, 0.4825], ["O", 0.2948, 0.055, 0.766], ["Al", 0.479, 0.5931, 0.8833], ["O", 0.8542, 0.6925, 0.8521], ["Al", 0.4735, 0.0243, 0.9043], ["O", 0.5566, 0.7809, 0.7041], ["O", 0.9157, 0.4422, 0.5692], ["O", 0.4995, 0.6496, 0.7848], ["Si", 0.422, 0.8019, 0.6976]]}, "definitions": "The barrier for holes is the channel's valence edge less the insulator's, and that for electrons is the insulator's conduction edge less the channel's. By our own rule, the glass's valence edge passes over one filled level for every 20 anions, which in oxides usually puts it 0.2 to 0.7 eV under the highest, and with nitrogen can put it further. Its conduction edge passes over up to as many empty levels that are spread over fewer than ten atoms.", "run_times": ["r²SCAN and HSE06 on the channel's crystal in our DFT code (8 atoms): 322 s on 16 vCPUs (Intel Xeon).", "melt, quench and vibrations of the glass with PET-MAD, 6 runs (116 atoms): 2,317 to 2,415 s each on 4 vCPUs (AMD EPYC).", "r²SCAN relaxation of the glass in our DFT code, 6 runs (116 atoms): 118 to 211 s each on 16 vCPUs (AMD EPYC, Intel Xeon).", "levels of the glass in our DFT code, once with HSE06 and twice with dielectric-dependent PBE0, 6 runs (116 atoms): 167 to 314 s each on 16 vCPUs (AMD EPYC, Intel Xeon).", "melt and quench of the insulator on the channel with PET-MAD, 10 runs (262 atoms): 750 to 1,568 s each on 16 vCPUs (AMD EPYC, Intel Xeon).", "r²SCAN relaxation of the stack in our DFT code, 10 runs (262 atoms): 195 to 377 s each on 16 vCPUs (AMD EPYC, Intel Xeon)."]}